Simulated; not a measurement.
{"formula": "GaNbO4", "space_group": "P2/c", "property": "pair of antisites", "of": {"defect": "Ga and Nb on each other's sites", "charge": 0}, "method": {"name": "r²SCAN supercell, relaxed in a fixed cell", "program": "dft", "known_error": "It wasn't checked against measurement; in our tests larger cells changed it by up to 0.52 eV, and may change it by more where the two atoms aren't neighbours or leave their sites."}, "notes": ["Two nearby atoms of unlike elements, from among Ga and Nb, were exchanged in a supercell of 96 atoms that repeats every 10.8 Å, and all atoms were relaxed in the fixed cell.", "Only the neutral defect was calculated, though in a crystal with a gap a charged one may cost less.", "The remaining notes are on the crystal's structure and ground state.", "In a wide-gap oxide of Ti, V, Nb, Ta, Mo or W, the gap in r²SCAN is typically 0 to 15% below the measured edge of absorption, by our tests."], "structure": {"cell": {"a": 4.612, "b": 5.575, "c": 4.95, "beta": 90.89}, "sites": [["Ga", "2e", 0, 0.1657, 0.25], ["Nb", "2f", 0.5, 0.6849, 0.25], ["O", "4g", 0.2287, 0.1135, 0.9224], ["O", "4g", 0.2717, 0.3862, 0.4205]], "relaxed_in": "r²SCAN", "starting_structure": "a calculated one from the Alexandria database"}, "values": {"energy_to_exchange_two_nearby_atoms_eV": 0.87}, "ground_state": {"method": "r²SCAN", "program": "dft", "energy_above_hull_meV_per_atom": 0, "magnetic_order": "none"}, "notes_on_the_results": {"notes": ["The cheapest pair is Ga–Nb (3.51 Å), whose exchange takes 0.87 eV.", "The mean distance to the atoms that were nearest to each site goes from 1.99 to 2.00 Å with Nb on Ga's site (6 O, which end at 1.87 to 2.15 Å) and from 1.93 to 1.96 Å with Ga on Nb's site (4 O).", "The crystal's gap in r²SCAN is 3.59 eV, and the swap leaves no level deep in it, and no free electrons or holes. Its filled levels lie up to about 0.2 eV above the valence band.", "A learned potential (PET-OMat) gave DFT its first guesses, and found no other low minimum by pushing the atoms around this pair, leaving aside any in which it goes back. Also relaxed: Ga–Nb (3.46 Å), 0.17 eV higher; Ga–Nb (3.70 Å), 0.26 eV higher; Ga–Nb (3.54 Å), 0.30 eV higher."]}, "run_times": {"this_property": ["The learned potential PET-OMat, relaxations of a supercell with an antisite pair (96 atoms, 4 defect positions): 76 s on 16 vCPUs (AMD EPYC).", "r²SCAN relaxation in a fixed cell, 5 runs (96 atoms, 9 k-points): from 70 s to 85 s (both of those: 5 steps) on 16 vCPUs (Intel Xeon), summing to 6.4 min.", "r²SCAN single point, 9 runs (96 atoms): from 62 s to 2.0 min (both of those: 9 k-points, spin-polarised) on 16 vCPUs (Intel Xeon), summing to 13 min.", "r²SCAN single point, 2 runs (12 atoms): 9 s (72 k-points) and 12 s (128 k-points) on 4 vCPUs (Intel Xeon).", "Together these used 5.5 vCPU-hours.", "Its runs, timed or not, include those on the perfect crystal."]}}